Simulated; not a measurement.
{"formula": "NiCu2Al3", "space_group": "P4/mmm", "property": "plasma frequency and Fermi velocity", "method": {"name": "r²SCAN", "program": "The DFT code and BoltzTraP2 26.3.1", "known_error": "In our tests on 28 metals, its plasma frequencies missed the measured ones by 13% in the median and were mostly too high, most of all in the magnets Fe and FeSn, at 1.7 and 2.6 times the measured."}, "notes": ["BoltzTraP2 interpolated the bands from 243 irreducible k-points. The sums over the Fermi surface are at 300 K, without spin–orbit coupling. The plasma frequency is Drude's, unscreened. All electrons are taken to have one mean free path λ, which isn't calculated. Correlations that make electrons heavier are left out."], "values": {"plasma_frequency_eV": 6.17, "rms_fermi_velocity_1e5_m_per_s": 9.55, "resistivity_times_mean_free_path_1e-16_ohm_m2": 12.9, "lowest_plasma_frequency_eV": 5.99, "highest_plasma_frequency_eV": 6.26, "resistivity_times_mean_free_path_along_best_axis_1e-16_ohm_m2": 12.5, "resistivity_times_mean_free_path_along_worst_axis_1e-16_ohm_m2": 13.7}, "structure": {"cell": {"a": 2.922, "c": 8.767}, "sites": [["Ni", "1a", 0, 0, 0], ["Cu", "2g", 0, 0, 0.3303], ["Al", "1d", 0.5, 0.5, 0.5], ["Al", "2h", 0.5, 0.5, 0.1569]], "relaxed_in": "r²SCAN", "starting_structure": "a calculated one from the Alexandria database"}, "ground_state": {"method": "r²SCAN", "program": "dft", "energy_above_hull_meV_per_atom": 38, "magnetic_order": "none"}, "notes_on_the_results": {"notes": ["The plasma frequency is 6.26 eV in the ab plane and 5.99 along c, with a root mean square of 6.17. On their own k-mesh, these sums have 0.20 states per eV and atom at the Fermi level.", "The resistivity times λ is 12.5 × 10⁻¹⁶ Ω m² in the ab plane and 13.7 along c, with a harmonic mean of 12.9."]}, "run_times": {"this_property": ["r²SCAN single point with band energies, 3 runs (6 atoms, 588 k-points): from 11 s (bands at 105 k-points) to 22 s (bands at 320 k-points) on 4 vCPUs (Intel Xeon), summing to 45 s.", "BoltzTraP2, band interpolation and Boltzmann transport, 2 runs (6 atoms): 8 s (3 bands, 105 irreducible k-points) and 10 s (5 bands, 243 irreducible k-points) on 4 vCPUs (Intel Xeon).", "Together these used 4.2 vCPU-minutes."]}}